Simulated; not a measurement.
{"series": "AlN with 2n Mg on cation sites and n Ta on cation sites, in a cell of 48 formula units, stress-free", "what_changes": "the number n", "about": "These values are gathered from the members' own records, and the series may have further members that aren't given here. A pair of members is compared in the methods that have both. The methods disagree on it if two put it in opposite orders, each by more than any stated margin, and it's otherwise too close to tell if one is within that margin. Signs are counted likewise. A percentage is null where the mean size is within the margin. Agreement between methods doesn't show that they're right.", "quantities": [{"quantity": "the rock salt phase's energy over the wurtzite phase's, in meV per formula unit", "methods_and_checks": ["DFT, from structures that the learned potential PET-MAD proposed. Each semilocal functional has its own relaxations, and any other method is a single point on those of r²SCAN+rVV10. Rock salt's cations are always quasi-random. The nearest checks against measurements follow, for r²SCAN+rVV10. The dopant's share past which rock salt is lower than wurtzite, against where it first appears in films: 33% off on 4 values (mark 25%). This missed our marks. It's 49% against 35 to 40% in AlScN, 37% against 58% in ZnMgO, and 19% against 30% in AlCrN."], "members": [{"member": "n = 0 (Al48N48)", "r²SCAN+rVV10": 300.9, "r²SCAN": 342.2, "PBEsol": 208.7, "LDA": 194.0, "HSE06": 290.4, "RPA@r²SCAN": 313.4}, {"member": "n = 1 (Al45Mg2TaN48)", "r²SCAN+rVV10": 265.7, "r²SCAN": 307.6, "PBEsol": 177.2, "LDA": 161.7, "HSE06": 257.5}, {"member": "n = 2 (Al42Mg4Ta2N48)", "r²SCAN+rVV10": 249.6, "r²SCAN": 292.1, "PBEsol": 164.2, "LDA": 147.9, "HSE06": 244.2}, {"member": "n = 4 (Al36Mg8Ta4N48)", "r²SCAN+rVV10": 183.2, "r²SCAN": 226.9, "PBEsol": 105.7, "LDA": 87.0, "HSE06": 183.4}, {"member": "n = 6 (Al30Mg12Ta6N48)", "r²SCAN+rVV10": 97.7, "r²SCAN": 142.6, "PBEsol": 30.5, "LDA": 8.8, "HSE06": 103.2}, {"member": "n = 8 (Al24Mg16Ta8N48)", "note": "The wurtzite phase isn't kept in LDA.", "r²SCAN+rVV10": 2.7, "r²SCAN": 48.0, "PBEsol": -52.6, "HSE06": 14.0}], "agreement": {"margin": 2.0, "all methods": {"on_each_member's_sign": {"agree": 5, "disagree": 1}, "on_each_pair's_order": {"agree": 15, "disagree": 0}}, "r²SCAN against r²SCAN+rVV10": {"on_each_member's_sign": {"agree": 6, "disagree": 0}, "on_each_pair's_order": {"agree": 15, "disagree": 0}, "mean_difference": 43.3, "mean_absolute_difference_as_percent_of_the_mean_size": 23.6, "mean_absolute_difference_in_changes_between_members_as_percent_of_their_mean_size": 1.5}, "PBEsol against r²SCAN+rVV10": {"on_each_member's_sign": {"agree": 5, "disagree": 1}, "on_each_pair's_order": {"agree": 15, "disagree": 0}, "mean_difference": -77.7, "mean_absolute_difference_as_percent_of_the_mean_size": 42.4, "mean_absolute_difference_in_changes_between_members_as_percent_of_their_mean_size": 12.4}, "HSE06 against r²SCAN+rVV10": {"on_each_member's_sign": {"agree": 6, "disagree": 0}, "on_each_pair's_order": {"agree": 15, "disagree": 0}, "mean_difference": -1.18, "mean_absolute_difference_as_percent_of_the_mean_size": 3.7, "mean_absolute_difference_in_changes_between_members_as_percent_of_their_mean_size": 7.6}, "LDA against r²SCAN+rVV10": {"on_each_member's_sign": {"agree": 5, "disagree": 0}, "on_each_pair's_order": {"agree": 10, "disagree": 0}, "mean_difference": -99.5, "mean_absolute_difference_as_percent_of_the_mean_size": 45.4, "mean_absolute_difference_in_changes_between_members_as_percent_of_their_mean_size": 9.0}}}, {"quantity": "the wurtzite phase's gap, in eV", "methods_and_checks": ["DFT, from structures that the learned potential PET-MAD proposed. Each semilocal functional has its own relaxations, and any other method is a single point on those of r²SCAN+rVV10. The gap counts a defect's level. The nearest checks against measurements follow. The HSE06 gap, against AlScN, AlBN, AlYN and ZnMgO films: 12% off on 13 values (mark 10%); the changes are 39% off; 7 of 8 go the right way. This missed our marks."], "members": [{"member": "n = 0 (Al48N48)", "r²SCAN+rVV10": 4.89, "r²SCAN": 4.9, "PBEsol": 4.11, "LDA": 4.42, "HSE06": 5.63, "G₀W₀@r²SCAN": 6.42}, {"member": "n = 1 (Al45Mg2TaN48)", "r²SCAN+rVV10": 3.44, "r²SCAN": 3.45, "PBEsol": 3.01, "LDA": 2.99, "HSE06": 4.35}, {"member": "n = 2 (Al42Mg4Ta2N48)", "r²SCAN+rVV10": 3.35, "r²SCAN": 3.37, "PBEsol": 2.92, "LDA": 2.9, "HSE06": 4.24}, {"member": "n = 4 (Al36Mg8Ta4N48)", "r²SCAN+rVV10": 2.34, "r²SCAN": 2.35, "PBEsol": 1.99, "LDA": 1.97, "HSE06": 3.17}, {"member": "n = 6 (Al30Mg12Ta6N48)", "r²SCAN+rVV10": 1.91, "r²SCAN": 1.92, "PBEsol": 1.62, "LDA": 1.59, "HSE06": 2.75}, {"member": "n = 8 (Al24Mg16Ta8N48)", "note": "The wurtzite phase isn't kept in LDA.", "r²SCAN+rVV10": 1.83, "r²SCAN": 1.82, "PBEsol": 1.58, "HSE06": 2.65}], "agreement": {"margin": 0.03, "all methods": {"on_each_member's_sign": {"agree": 6, "disagree": 0}, "on_each_pair's_order": {"agree": 15, "disagree": 0}}, "r²SCAN against r²SCAN+rVV10": {"on_each_member's_sign": {"agree": 6, "disagree": 0}, "on_each_pair's_order": {"agree": 15, "disagree": 0}, "mean_difference": 0.00833, "mean_absolute_difference_as_percent_of_the_mean_size": 0.4, "mean_absolute_difference_in_changes_between_members_as_percent_of_their_mean_size": 0.7}, "PBEsol against r²SCAN+rVV10": {"on_each_member's_sign": {"agree": 6, "disagree": 0}, "on_each_pair's_order": {"agree": 15, "disagree": 0}, "mean_difference": -0.422, "mean_absolute_difference_as_percent_of_the_mean_size": 14.2, "mean_absolute_difference_in_changes_between_members_as_percent_of_their_mean_size": 15.1}, "HSE06 against r²SCAN+rVV10": {"on_each_member's_sign": {"agree": 6, "disagree": 0}, "on_each_pair's_order": {"agree": 15, "disagree": 0}, "mean_difference": 0.838, "mean_absolute_difference_as_percent_of_the_mean_size": 28.3, "mean_absolute_difference_in_changes_between_members_as_percent_of_their_mean_size": 5.1}, "LDA against r²SCAN+rVV10": {"on_each_member's_sign": {"agree": 5, "disagree": 0}, "on_each_pair's_order": {"agree": 10, "disagree": 0}, "mean_difference": -0.412, "mean_absolute_difference_as_percent_of_the_mean_size": 12.9, "mean_absolute_difference_in_changes_between_members_as_percent_of_their_mean_size": 5.4}}}, {"quantity": "the barrier to uniform reversal by the layered hexagonal structure, in meV per formula unit", "methods_and_checks": ["DFT, from structures that the learned potential PET-MAD proposed. Each semilocal functional has its own relaxations, and any other method is a single point on those of r²SCAN+rVV10. A barrier is its top over the starting state, so it leaves out the larger climb from any lower structure on the way. Barriers have no measured values. The nearest checks against measurements follow, for r²SCAN+rVV10. The steepest slope of a uniform reversal's energy against its polarisation, in stress-free cells, against alloy films' coercive fields: 4.0 times as large on 9 values (mark 50%). This missed our marks. In clamped AlScN it's 6 times. Films switch by nuclei and moving walls. That slope's relative changes, against those of coercive fields: the changes are 39% off; 12 of 14 go the right way. This met our marks."], "members": [{"member": "n = 0 (Al48N48)", "r²SCAN+rVV10": 226.2, "r²SCAN": 234.8, "PBEsol": 194.5, "LDA": 194.1, "HSE06": 223.6, "RPA@r²SCAN": 243.0}, {"member": "n = 1 (Al45Mg2TaN48)", "r²SCAN+rVV10": 193.5, "r²SCAN": 202.2, "PBEsol": 163.4, "LDA": 161.8, "HSE06": 191.1}, {"member": "n = 2 (Al42Mg4Ta2N48)", "r²SCAN+rVV10": 174.4, "r²SCAN": 183.2, "PBEsol": 145.2, "LDA": 142.9, "HSE06": 172.3}, {"member": "n = 4 (Al36Mg8Ta4N48)", "r²SCAN+rVV10": 134.2, "r²SCAN": 143.4, "PBEsol": 107.9, "LDA": 103.2, "HSE06": 133.9}, {"member": "n = 6 (Al30Mg12Ta6N48)", "r²SCAN+rVV10": 70.1, "r²SCAN": 78.5, "PBEsol": 50.8, "LDA": 45.1, "HSE06": 70.7}, {"member": "n = 8 (Al24Mg16Ta8N48)", "note": "The wurtzite phase isn't kept in LDA.", "r²SCAN+rVV10": 18.9, "r²SCAN": 26.1, "PBEsol": 7.3, "HSE06": 19.6}], "agreement": {"margin": 2.0, "all methods": {"on_each_member's_sign": {"agree": 6, "disagree": 0}, "on_each_pair's_order": {"agree": 15, "disagree": 0}}, "r²SCAN against r²SCAN+rVV10": {"on_each_member's_sign": {"agree": 6, "disagree": 0}, "on_each_pair's_order": {"agree": 15, "disagree": 0}, "mean_difference": 8.48, "mean_absolute_difference_as_percent_of_the_mean_size": 6.2, "mean_absolute_difference_in_changes_between_members_as_percent_of_their_mean_size": 0.8}, "PBEsol against r²SCAN+rVV10": {"on_each_member's_sign": {"agree": 6, "disagree": 0}, "on_each_pair's_order": {"agree": 15, "disagree": 0}, "mean_difference": -24.7, "mean_absolute_difference_as_percent_of_the_mean_size": 18.1, "mean_absolute_difference_in_changes_between_members_as_percent_of_their_mean_size": 9.4}, "HSE06 against r²SCAN+rVV10": {"on_each_member's_sign": {"agree": 6, "disagree": 0}, "on_each_pair's_order": {"agree": 15, "disagree": 0}, "mean_difference": -1.02, "mean_absolute_difference_as_percent_of_the_mean_size": 1.1, "mean_absolute_difference_in_changes_between_members_as_percent_of_their_mean_size": 1.9}, "LDA against r²SCAN+rVV10": {"on_each_member's_sign": {"agree": 5, "disagree": 0}, "on_each_pair's_order": {"agree": 10, "disagree": 0}, "mean_difference": -30.3, "mean_absolute_difference_as_percent_of_the_mean_size": 19.0, "mean_absolute_difference_in_changes_between_members_as_percent_of_their_mean_size": 4.0}}}, {"quantity": "the barrier on the lowest free path found, in meV per formula unit", "methods_and_checks": ["DFT, from structures that the learned potential PET-MAD proposed. Each semilocal functional has its own relaxations, and any other method is a single point on those of r²SCAN+rVV10. A barrier is its top over the starting state, so it leaves out the larger climb from any lower structure on the way. On a free path the rows of atoms needn't reverse in step, so its barrier depends on the cell's size. The main method is r²SCAN+rVV10. The other methods have only the saddle that is highest in the main one. Barriers have no measured values. The nearest checks against measurements follow, for r²SCAN+rVV10. The steepest slope of a uniform reversal's energy against its polarisation, in stress-free cells, against alloy films' coercive fields: 4.0 times as large on 9 values (mark 50%). This missed our marks. In clamped AlScN it's 6 times. Films switch by nuclei and moving walls. That slope's relative changes, against those of coercive fields: the changes are 39% off; 12 of 14 go the right way. This met our marks."], "members": [{"member": "n = 0 (Al48N48)", "r²SCAN+rVV10": 95.0, "r²SCAN": 91.4, "PBEsol": 92.5, "LDA": 96.0, "HSE06": 92.0}, {"member": "n = 1 (Al45Mg2TaN48)", "r²SCAN+rVV10": 88.7, "r²SCAN": 85.2, "PBEsol": 85.8, "LDA": 89.2, "HSE06": 85.5}, {"member": "n = 2 (Al42Mg4Ta2N48)", "r²SCAN+rVV10": 83.4, "r²SCAN": 80.1, "PBEsol": 80.8, "LDA": 83.9, "HSE06": 80.1}, {"member": "n = 4 (Al36Mg8Ta4N48)", "r²SCAN+rVV10": 81.0, "r²SCAN": 78.1, "PBEsol": 78.4, "LDA": 81.0, "HSE06": 78.3}, {"member": "n = 6 (Al30Mg12Ta6N48)", "r²SCAN+rVV10": 59.8, "r²SCAN": 68.3, "PBEsol": 41.7, "LDA": 36.0, "HSE06": 60.4}, {"member": "n = 8 (Al24Mg16Ta8N48)", "note": "The wurtzite phase isn't kept in LDA. Its own record lists a doubt. In PBEsol no saddle was found near the free path's top, so it has no value there. The free path's top lies at 0.74 eV a cell in PET-MAD and 0.43 in r²SCAN+rVV10, where an atom has moved 0.48 Å from the path. So the search is a poor guide here, and it wasn't tested that this saddle still joins the two states.", "r²SCAN+rVV10": 9.0, "r²SCAN": 14.4, "HSE06": 9.6}], "agreement": {"margin": 2.0, "all methods": {"on_each_member's_sign": {"agree": 6, "disagree": 0}, "on_each_pair's_order": {"agree": 14, "disagree": 0, "too_close_to_tell": 1}}, "r²SCAN against r²SCAN+rVV10": {"on_each_member's_sign": {"agree": 6, "disagree": 0}, "on_each_pair's_order": {"agree": 14, "disagree": 0, "too_close_to_tell": 1}, "mean_difference": 0.1, "mean_absolute_difference_as_percent_of_the_mean_size": 6.5, "mean_absolute_difference_in_changes_between_members_as_percent_of_their_mean_size": 16.9}, "HSE06 against r²SCAN+rVV10": {"on_each_member's_sign": {"agree": 6, "disagree": 0}, "on_each_pair's_order": {"agree": 14, "disagree": 0, "too_close_to_tell": 1}, "mean_difference": -1.83, "mean_absolute_difference_as_percent_of_the_mean_size": 3.2, "mean_absolute_difference_in_changes_between_members_as_percent_of_their_mean_size": 6.0}, "PBEsol against r²SCAN+rVV10": {"on_each_member's_sign": {"agree": 5, "disagree": 0}, "on_each_pair's_order": {"agree": 10, "disagree": 0}, "mean_difference": -5.74, "mean_absolute_difference_as_percent_of_the_mean_size": 7.0, "mean_absolute_difference_in_changes_between_members_as_percent_of_their_mean_size": 40.3}, "LDA against r²SCAN+rVV10": {"on_each_member's_sign": {"agree": 5, "disagree": 0}, "on_each_pair's_order": {"agree": 10, "disagree": 0}, "mean_difference": -4.36, "mean_absolute_difference_as_percent_of_the_mean_size": 6.3, "mean_absolute_difference_in_changes_between_members_as_percent_of_their_mean_size": 64.1}}}, {"quantity": "the polarisation that reverses by the layered hexagonal structure, in μC/cm²", "methods_and_checks": ["DFT, from structures that the learned potential PET-MAD proposed. Each semilocal functional has its own relaxations, and any other method is a single point on those of r²SCAN+rVV10. The nearest checks against measurements follow, for r²SCAN+rVV10. The polarisation, against the remanent one of AlScN, AlBN, AlYN, AlGdN, GaScN and ZnMgO films: 7% off on 15 values (mark 10%); the changes are 37% off; 6 of 6 go the right way. This met our marks."], "members": [{"member": "n = 0 (Al48N48)", "r²SCAN+rVV10": 135.0, "r²SCAN": 134.7, "PBEsol": 133.8, "LDA": 136.0}, {"member": "n = 1 (Al45Mg2TaN48)", "r²SCAN+rVV10": 132.5, "r²SCAN": 132.3, "PBEsol": 131.3, "LDA": 133.3}, {"member": "n = 2 (Al42Mg4Ta2N48)", "r²SCAN+rVV10": 130.1, "r²SCAN": 129.9, "PBEsol": 128.9, "LDA": 130.8}, {"member": "n = 4 (Al36Mg8Ta4N48)", "r²SCAN+rVV10": 127.2, "r²SCAN": 127.2, "PBEsol": 126.1, "LDA": 127.8}, {"member": "n = 6 (Al30Mg12Ta6N48)", "r²SCAN+rVV10": 122.3, "r²SCAN": 122.4, "PBEsol": 121.0, "LDA": 122.1}, {"member": "n = 8 (Al24Mg16Ta8N48)", "note": "The wurtzite phase isn't kept in LDA.", "r²SCAN+rVV10": 110.8, "r²SCAN": 112.1, "PBEsol": 107.7}], "agreement": {"margin": 0.3, "all methods": {"on_each_member's_sign": {"agree": 6, "disagree": 0}, "on_each_pair's_order": {"agree": 15, "disagree": 0}}, "r²SCAN against r²SCAN+rVV10": {"on_each_member's_sign": {"agree": 6, "disagree": 0}, "on_each_pair's_order": {"agree": 15, "disagree": 0}, "mean_difference": 0.117, "mean_absolute_difference_as_percent_of_the_mean_size": 0.3, "mean_absolute_difference_in_changes_between_members_as_percent_of_their_mean_size": 5.9}, "PBEsol against r²SCAN+rVV10": {"on_each_member's_sign": {"agree": 6, "disagree": 0}, "on_each_pair's_order": {"agree": 15, "disagree": 0}, "mean_difference": -1.52, "mean_absolute_difference_as_percent_of_the_mean_size": 1.2, "mean_absolute_difference_in_changes_between_members_as_percent_of_their_mean_size": 6.7}, "LDA against r²SCAN+rVV10": {"on_each_member's_sign": {"agree": 5, "disagree": 0}, "on_each_pair's_order": {"agree": 10, "disagree": 0}, "mean_difference": 0.58, "mean_absolute_difference_as_percent_of_the_mean_size": 0.5, "mean_absolute_difference_in_changes_between_members_as_percent_of_their_mean_size": 8.5}}}]}